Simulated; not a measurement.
{"formula": "Eu3GdO4Cl4", "space_group": "Pmm2", "property": "refractive index and optical absorption", "method": {"name": "r²SCAN by independent particles, moved to HSE06's gap, without excitons, local fields, phonons or spin–orbit coupling", "program": "dft", "known_error": "Our tests don't cover a spectrum that fails its checks."}, "notes": ["Coordinates of k are in the reciprocal axes of the conventional cell.", "The remaining notes are on the crystal's structure and ground state.", "r²SCAN puts Eu's filled 4f levels too high, which narrows the gap of a compound of divalent Eu or closes it, and its volume can be 5% too small. It also binds trivalent Eu too weakly, by about 0.6 eV for each Eu atom beyond its usual error, in our test against measurement.", "Beside the open 4f shell of trivalent Ce, Eu or Yb, the gap in r²SCAN usually opens at the 4f levels, and was 4 to 8 times too narrow in our tests on five oxides.", "r²SCAN can choose the wrong magnetic order, or give one to a crystal that really has none."], "caution": "Some of these results are doubtful; see the notes after them.", "values": {"refractive_index_at_589_nm": null, "onset_of_direct_absorption_at_1_per_μm_eV": null}, "structure": {"cell": {"a": 3.93, "b": 7.859, "c": 6.88}, "sites": [["Eu", "1a", 0, 0, 0], ["Eu", "2h", 0.5, 0.2498, 0.3474], ["Gd", "1b", 0, 0.5, 0.0042], ["O", "1c", 0.5, 0, 0.1739], ["O", "1d", 0.5, 0.5, 0.1717], ["O", "2g", 0, 0.2502, 0.1729], ["Cl", "1a", 0, 0, 0.5426], ["Cl", "1b", 0, 0.5, 0.5421], ["Cl", "2h", 0.5, 0.2523, 0.8069]], "relaxed_in": "r²SCAN", "starting_structure": "a guess, made by putting other elements into another crystal's structure, and relaxing or resizing it with learned potentials"}, "ground_state": {"method": "r²SCAN", "program": "dft", "energy_above_hull_meV_per_atom": 1, "magnetic_order": "ferromagnetic", "kind_of_order_is_decided_in_this_method": false}, "notes_on_the_results": {"notes": ["The unshifted direct gap is under 0.15 eV. The dipoles grow as one over that gap, and a shift doesn't shrink them, so the absorption near the edge can be far too high. So none of the figures in these notes is given as a value.", "Optical spectrum by independent particles, in the DFT code with r²SCAN, without excitons, local fields, phonons or spin–orbit coupling. Every transition is moved up by 2.54 eV, which makes the least direct gap 2.62 eV, as in HSE06. That is also its band gap, to within 0.02 eV.", "The transition across r²SCAN's least direct gap, at the zone-boundary point k = (0, 0, 0.5), is weak: its Kane energy 2|p|²/m is 0.05 eV, as a mean over polarisations (0.07 along a, 0.07 along b and 0.00 along c). That is summed over the 2 transitions within about 0.03 eV of the lowest. No transition at that point up to 3.0 eV higher has a mean Kane energy of 1 eV. But absorption is strong just above that gap, from transitions at other k-points, so this one doesn't describe the edge, which is given no Kane energy.", "Averaged over polarisations, absorption reaches 1 per μm (10⁴ cm⁻¹) at 2.62 eV, which is at the band gap of 2.61 eV, and 10 per μm at 2.62 eV. At 589 nm (2.10 eV) there is none.", "The polarisations' onsets lie close together: their spread, from where one reaches 1 per μm to where all do, is 0.05 eV.", "Up to 10 eV, the mean ε₂, smoothed by 0.1 eV, has a peak of 5.4 at 2.7 eV.", "With the ions held, the mean permittivity is 4.57 in the static limit, for a long-wave index of 2.14 and a birefringence of 0.244. At 589 nm the mean refractive index is 2.38 (2.53 along a, 2.51 along b and 2.06 along c), with a birefringence of 0.464. The mean index rises by 0.7717 from 656 to 486 nm, for an Abbe number of 1.8, which doesn't count, since the crystal absorbs at or near those wavelengths.", "Sunlight (AM1.5G) offers 4.9 mA/cm² above the band gap of 2.61 eV, of which a film 500 nm thick on a mirror, with no reflection at its front, absorbs 4.9. With only the radiative loss of a perfect absorber with that gap, the film's efficiency would be 10.3%.", "The shift exceeds the gap that it corrects, so the strength of the absorption near the edge is uncertain. In a magnet one shift for all transitions is crude, and those within an ion's own shell, which colour many such crystals, are missing. r²SCAN misplaces the f levels of Eu and Gd, so the transitions from or to them are unreliable.", "The remaining notes are on the crystal's structure and ground state.", "Its Eu has a moment of about 6 μB, which marks it as trivalent, or nearly so. The real trivalent ion has no moment in its ground state, since its orbital moment, which is left out here, cancels its spin. r²SCAN also puts its one empty majority-spin 4f level at or just above the Fermi level, which closes any real gap or makes it far too narrow.", "The magnetic order is undecided, since the lowest states are too close to rank with confidence."]}, "run_times": {"this_property": ["HSE06 single point with band energies (12 atoms, 32 k-points, bands at 3 k-points, spin-polarised): 64 s on 16 vCPUs (Intel Xeon).", "r²SCAN single point with independent-particle optics (12 atoms, 480 k-points, 240-point k-mesh for the optics, 164 bands, k·p interpolation between the k-points, spin-polarised): 2.2 min on 16 vCPUs (Intel Xeon).", "r²SCAN single point with independent-particle optics (12 atoms, 480 k-points, 1 k-point for the optics, 63 empty bands, spin-polarised): 4.9 min on 16 vCPUs (Intel Xeon).", "Together these used 2.2 vCPU-hours."]}}